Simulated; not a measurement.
{"material": "amorphous SiO₂/largely crystalline HfO₂ with an oxide layer of Po", "family": "dipole layers between amorphous silica and largely crystalline hafnia", "design": {"dopant": "Po", "codopant": null, "share": 50}, "added_cations_1e14_per_cm2": {"Po": 7.26}, "method": "Learned potentials made this structure. NEP89 quenched the two films, and PET-MAD relaxed them, and then, with every mass set to 25 u, melted the middle of the stack at 5000 K, held it at 3200 K for 4.5 ps, cooled it to 1400 K in 9 ps and then to 100 K, and relaxed it. r²SCAN at 500 eV (PAW, Γ point, dipole correction) then relaxed it for up to 12 steps, towards 0.12 eV/Å. Atoms tagged 0 stayed where the potentials put them, and those tagged 2 moved as one body. The undoped stacks' and crystalline oxides' values were calculated beforehand in the DFT code, with the same PAW files. A threshold shift is the vacuum step of a blank, which is the same stack with a layer of HfO₂, less this stack's.", "check_against_measurements": "This method missed its check: for six elements, differences between mean shifts were 0.32 V off, where 0.25 was allowed and predicting no change gives 0.44. That supports a large change's direction, and not its size. The other quantities are unchecked. No measured shift was compared for Po.", "limits": "There is no silicon channel, gate metal or fixed charge, and the layer was put at the interface by hand. The potentials have no explicit long-range electrostatics. PET-MAD's energies favour large dipoles more than r²SCAN's do, so it probably exaggerates differences between layers. The slab's free faces can set its gap. The melt's height is fixed by an assumed volume for each oxide, which the added thickness mostly repeats.", "note": "This is one small glass. Its step scatters from glass to glass by 0.6 to 1.2 V, depending on the layer, so only the mean of many is a prediction. A state's shares are as the DFT code divides it among the atoms, and another division would give other shares.", "zero_of_the_shifts": "The blank only adds HfO₂ to HfO₂, which should shift nothing, yet its vacuum step lies 0.26 ± 0.05 V from that of the stack with no layer, for an unknown cause. So the zero of these shifts is unsure by about that much, and those from the blank were mostly more negative than the measured ones.", "threshold_shift_of_all_cells_V": {"mean": -0.785, "standard_error": 0.059, "cells": 126, "mean_from_the_stack_with_no_layer": -0.517}, "r2SCAN": {"vacuum_step_hafnia_less_silica_eV": -0.643, "slab_gap_eV": 3.16, "highest_filled_state_shares": {"O": 0.95, "Si": 0.0, "Hf": 0.04, "Po": 0.0}, "lowest_empty_state_shares": {"O": 0.48, "Si": 0.02, "Hf": 0.03, "Po": 0.47}, "threshold_shift_V": -0.881, "largest_force_left_eV_per_angstrom": 0.434, "dopants": {"Po": {"effective_coordination_number": 3.84, "oxygen_bond_angstrom": 2.099, "share_of_its_oxygens_on_Si": 0.27, "share_of_its_oxygens_on_Hf": 0.69}}, "Si_O_Si_bridges": 42, "oxygens_on_one_Si": 12, "O_O_bonds": 0}, "structure_from_the_learned_potentials": {"cell_angstrom": [10.5, 10.5, 30.0], "elements": "O Si Si O O O Si O O O O Si O Si Si O Si Si O O O Si Si O O O O O O O O O Si O O O Si Si O O O Si O O O O Si O Si O Si O O O O Si O O Si Si O O Si Si O O Si O Si O O O Hf O O Hf O O Hf O O O Hf Hf Hf O O Hf O O Hf O O Hf O O O Hf O O O O O O Hf Hf O O O O O O O O O O O Hf Hf O O O O O O Hf Hf O O Hf O O Hf Hf Hf O O O O Hf O Hf Hf Hf O O Po O O Po Po Po O O Po O O O Po O Po O Po O O O O O", "tags": "110111100111101011111011101101111001010000000011000001100111110010010000122122112221122122111222111111122111211212221221112122122211222221111221111111111111111111111111", "positions_angstrom": [[1.274, 2.328, 9.77], [1.578, 7.929, 9.671], [0.545, 3.571, 9.079], [1.983, 2.153, 12.49], [10.495, 4.576, 10.164], [8.741, 0.305, 12.876], [6.027, 2.082, 12.178], [4.433, 6.752, 5.492], [5.133, 9.379, 5.988], [9.545, 9.367, 10.872], [4.862, 5.506, 9.736], [0.202, 5.703, 11.29], [5.015, 1.952, 15.798], [8.955, 9.348, 7.129], [5.766, 0.75, 14.95], [5.259, 4.156, 5.548], [9.132, 9.264, 12.441], [6.817, 7.219, 13.316], [0.453, 7.148, 10.562], [5.806, 1.464, 10.683], [9.245, 5.55, 12.065], [8.358, 6.497, 8.382], [3.445, 9.94, 11.146], [7.549, 2.571, 12.315], [5.682, 4.596, 16.654], [4.256, 7.725, 7.929], [8.508, 6.61, 9.979], [3.145, 3.688, 10.756], [6.817, 6.023, 8.306], [5.747, 0.971, 13.353], [0.302, 4.693, 15.145], [5.308, 7.817, 13.267], [5.819, 0.116, 9.744], [9.848, 2.943, 8.105], [9.446, 10.3, 8.343], [8.216, 1.672, 17.977], [4.066, 5.213, 5.926], [2.381, 2.25, 10.961], [5.896, 3.523, 7.958], [5.955, 1.586, 6.033], [10.474, 4.151, 5.815], [6.244, 3.152, 6.412], [1.408, 8.662, 8.166], [2.59, 8.597, 5.925], [10.284, 9.016, 6.203], [8.441, 7.936, 7.702], [7.896, 5.598, 11.119], [9.168, 1.418, 10.571], [6.064, 0.06, 6.646], [7.864, 3.404, 6.226], [1.165, 8.214, 6.632], [2.559, 4.74, 5.478], [1.379, 4.453, 7.982], [7.336, 10.094, 9.787], [3.465, 9.875, 12.746], [1.242, 4.994, 6.43], [0.971, 6.608, 6.461], [2.568, 6.634, 9.555], [8.936, 1.787, 12.163], [8.906, 10.471, 9.863], [4.846, 9.513, 10.433], [7.181, 4.384, 10.24], [9.262, 3.897, 6.89], [3.867, 6.323, 8.719], [2.226, 9.025, 10.621], [5.434, 0.229, 8.146], [4.122, 8.143, 6.331], [7.867, 8.332, 12.735], [6.134, 4.733, 9.02], [9.126, 5.378, 7.532], [7.634, 10.082, 6.489], [3.843, 5.244, 7.525], [5.405, 3.311, 20.554], [5.359, 7.775, 22.705], [5.358, 10.499, 22.511], [8.113, 10.102, 17.322], [8.858, 7.775, 22.703], [7.11, 5.289, 24.466], [1.155, 3.452, 13.845], [1.316, 5.274, 12.393], [8.861, 10.498, 22.512], [0.108, 2.848, 24.516], [8.858, 3.996, 24.093], [8.615, 5.203, 20.31], [5.227, 8.634, 17.402], [3.608, 5.29, 24.466], [8.856, 2.524, 22.703], [1.899, 5.698, 20.375], [3.608, 8.098, 24.518], [7.108, 2.847, 24.522], [7.538, 5.96, 16.69], [0.136, 1.258, 20.819], [9.548, 3.437, 19.516], [8.86, 9.245, 24.095], [0.109, 8.097, 24.518], [0.109, 0.04, 24.469], [1.895, 6.408, 18.466], [8.782, 1.382, 19.924], [3.513, 0.55, 18.687], [2.074, 10.016, 15.228], [1.608, 9.262, 19.604], [7.186, 8.268, 17.029], [7.899, 5.82, 18.623], [0.107, 5.29, 24.466], [1.859, 3.995, 24.093], [6.704, 2.644, 17.013], [5.626, 2.411, 18.796], [2.835, 3.4, 17.288], [7.108, 0.038, 24.469], [1.161, 1.505, 18.275], [7.408, 6.566, 14.659], [8.86, 5.249, 22.509], [3.813, 1.47, 20.887], [1.859, 10.498, 22.512], [5.359, 5.249, 22.51], [5.359, 2.524, 22.706], [6.917, 1.183, 20.775], [5.359, 3.996, 24.093], [7.108, 6.66, 22.993], [4.506, 4.868, 19.875], [9.484, 6.664, 16.619], [0.019, 6.191, 20.756], [1.859, 2.524, 22.704], [1.236, 2.127, 15.434], [3.609, 2.848, 24.519], [3.608, 1.409, 22.994], [5.295, 6.77, 20.163], [7.109, 8.097, 24.52], [1.858, 5.249, 22.51], [1.859, 9.245, 24.094], [4.758, 7.17, 15.765], [8.857, 10.064, 19.139], [0.108, 6.659, 22.992], [5.359, 9.246, 24.095], [0.107, 1.409, 22.993], [1.858, 7.776, 22.702], [3.608, 0.039, 24.47], [7.234, 3.824, 20.74], [9.853, 9.93, 16.247], [1.921, 0.568, 20.144], [3.073, 4.301, 14.059], [7.108, 1.41, 22.995], [3.608, 6.66, 22.992], [5.291, 0.32, 19.735], [6.071, 10.469, 17.889], [6.722, 6.102, 12.097], [3.82, 4.879, 12.276], [3.18, 8.699, 17.287], [5.213, 8.786, 19.581], [3.618, 8.518, 14.327], [2.951, 1.434, 16.787], [0.295, 0.209, 14.631], [1.734, 3.852, 19.73], [4.991, 9.813, 15.355], [3.932, 5.538, 16.797], [7.223, 0.879, 15.675], [7.991, 4.016, 16.461], [10.398, 8.881, 13.396], [0.627, 3.504, 18.075], [5.171, 3.393, 12.511], [1.294, 8.233, 17.721], [3.212, 0.931, 10.577], [10.322, 6.604, 14.809], [3.459, 6.889, 20.947], [1.572, 7.232, 15.66], [7.118, 6.601, 20.935], [5.104, 6.686, 18.147], [10.015, 2.631, 12.97]]}, "structure_after_r2SCAN": {"cell_angstrom": [10.5, 10.5, 30.0], "elements": "O Si Si O O O Si O O O O Si O Si Si O Si Si O O O Si Si O O O O O O O O O Si O O O Si Si O O O Si O O O O Si O Si O Si O O O O Si O O Si Si O O Si Si O O Si O Si O O O Hf O O Hf O O Hf O O O Hf Hf Hf O O Hf O O Hf O O Hf O O O Hf O O O O O O Hf Hf O O O O O O O O O O O Hf Hf O O O O O O Hf Hf O O Hf O O Hf Hf Hf O O O O Hf O Hf Hf Hf O O Po O O Po Po Po O O Po O O O Po O Po O Po O O O O O", "tags": "110111100111101011111011101101111001010000000011000001100111110010010000122122112221122122111222111111122111211212221221112122122211222221111221111111111111111111111111", "positions_angstrom": [[1.237, 2.323, 9.788], [1.594, 7.957, 9.658], [0.545, 3.571, 9.079], [1.938, 2.166, 12.507], [10.473, 4.598, 10.141], [8.844, 0.47, 12.903], [6.013, 2.222, 12.079], [4.433, 6.752, 5.492], [5.133, 9.379, 5.988], [9.568, 9.479, 10.892], [4.859, 5.499, 9.732], [0.147, 5.766, 11.225], [4.981, 2.332, 15.659], [8.955, 9.348, 7.129], [5.738, 1.09, 14.89], [5.259, 4.156, 5.548], [9.121, 9.409, 12.456], [6.767, 7.406, 13.207], [0.421, 7.201, 10.496], [5.807, 1.568, 10.602], [9.209, 5.61, 12.037], [8.358, 6.497, 8.382], [3.424, 9.994, 11.182], [7.541, 2.651, 12.293], [5.691, 4.955, 16.673], [4.256, 7.725, 7.929], [8.508, 6.654, 9.968], [3.062, 3.738, 10.745], [6.817, 6.023, 8.306], [5.641, 1.165, 13.278], [0.348, 4.866, 15.131], [5.224, 7.923, 13.195], [5.815, 0.164, 9.746], [9.848, 2.943, 8.105], [9.446, 10.3, 8.343], [8.196, 2.149, 17.872], [4.066, 5.213, 5.926], [2.347, 2.275, 10.979], [5.896, 3.523, 7.958], [5.955, 1.586, 6.033], [10.474, 4.151, 5.815], [6.244, 3.152, 6.412], [1.408, 8.662, 8.166], [2.59, 8.597, 5.925], [10.284, 9.016, 6.203], [8.441, 7.936, 7.702], [7.863, 5.666, 11.1], [9.129, 1.499, 10.527], [6.064, 0.06, 6.646], [7.864, 3.404, 6.226], [1.165, 8.214, 6.632], [2.559, 4.74, 5.478], [1.379, 4.453, 7.982], [7.332, 10.141, 9.802], [3.29, 9.922, 12.777], [1.242, 4.994, 6.43], [0.971, 6.608, 6.461], [2.586, 6.649, 9.581], [8.944, 1.914, 12.11], [8.899, 10.529, 9.85], [4.862, 9.597, 10.515], [7.189, 4.418, 10.244], [9.262, 3.897, 6.89], [3.867, 6.323, 8.719], [2.253, 9.056, 10.589], [5.434, 0.229, 8.146], [4.122, 8.143, 6.331], [7.77, 8.572, 12.651], [6.134, 4.733, 9.02], [9.126, 5.378, 7.532], [7.634, 10.082, 6.489], [3.843, 5.244, 7.525], [5.218, 3.84, 20.276], [5.237, 8.36, 22.49], [5.236, 11.083, 22.296], [8.184, 10.607, 17.144], [8.736, 8.36, 22.488], [6.988, 5.874, 24.251], [1.138, 3.68, 13.738], [1.272, 5.401, 12.33], [8.739, 11.083, 22.297], [-0.014, 3.433, 24.301], [8.736, 4.581, 23.878], [8.557, 5.731, 20.15], [5.372, 9.066, 17.325], [3.486, 5.874, 24.251], [8.734, 3.109, 22.488], [1.745, 6.241, 20.186], [3.486, 8.682, 24.303], [6.986, 3.432, 24.307], [7.531, 6.435, 16.578], [0.075, 1.762, 20.634], [9.435, 3.887, 19.431], [8.738, 9.83, 23.88], [-0.013, 8.682, 24.303], [-0.013, 0.625, 24.254], [1.594, 6.827, 18.28], [8.72, 1.778, 19.814], [3.454, 0.88, 18.488], [2.118, 10.2, 15.522], [1.426, 9.743, 19.314], [7.3, 8.8, 16.814], [8.289, 6.397, 18.402], [-0.015, 5.875, 24.251], [1.737, 4.58, 23.878], [6.718, 3.097, 16.85], [5.466, 2.868, 18.575], [2.789, 3.962, 17.092], [6.986, 0.623, 24.254], [1.132, 2.032, 18.147], [7.405, 6.783, 14.526], [8.738, 5.834, 22.294], [3.696, 2.029, 20.65], [1.737, 11.083, 22.296], [5.237, 5.834, 22.295], [5.237, 3.109, 22.491], [6.812, 1.781, 20.584], [5.237, 4.581, 23.878], [6.986, 7.245, 22.778], [4.322, 5.421, 19.431], [9.508, 7.139, 16.31], [-0.097, 6.757, 20.609], [1.737, 3.108, 22.489], [1.24, 2.308, 15.271], [3.487, 3.433, 24.304], [3.486, 1.994, 22.779], [5.254, 7.347, 20.082], [6.987, 8.682, 24.305], [1.736, 5.834, 22.295], [1.737, 9.83, 23.879], [4.917, 7.447, 15.812], [8.878, 10.514, 18.985], [-0.014, 7.244, 22.777], [5.237, 9.83, 23.88], [-0.015, 1.994, 22.778], [1.736, 8.36, 22.487], [3.486, 0.624, 24.255], [6.974, 4.492, 20.407], [9.87, 10.515, 16.03], [1.827, 1.014, 19.951], [3.083, 4.339, 13.899], [6.986, 1.994, 22.78], [3.486, 7.245, 22.777], [5.217, 0.821, 19.601], [6.129, 10.92, 17.82], [6.687, 6.264, 12.011], [3.812, 4.961, 12.151], [3.327, 8.699, 17.349], [5.177, 9.292, 19.513], [3.732, 8.661, 14.452], [2.948, 1.982, 16.695], [0.557, 0.417, 14.459], [1.59, 4.378, 19.568], [5.048, 10.155, 15.372], [4.039, 5.924, 17.18], [7.219, 1.335, 15.535], [8.032, 4.476, 16.385], [10.349, 8.966, 13.408], [0.44, 3.981, 17.985], [5.24, 3.598, 12.331], [1.338, 8.685, 17.472], [3.214, 0.983, 10.592], [10.423, 6.772, 14.611], [3.343, 7.384, 20.724], [1.68, 7.451, 15.391], [7.091, 7.186, 20.717], [5.64, 7.139, 18.124], [10.014, 2.826, 12.847]]}, "run_times": ["melt and quench of 2 cells with the learned potential PET-MAD, 64 runs (168 atoms): 2,073 to 5,626 s each on 4 vCPUs (AMD EPYC, Intel Xeon).", "r²SCAN relaxation, 128 runs (168 atoms): 518 to 2,267 s each on 16 vCPUs (AMD EPYC, Intel Xeon).", "HSE06 single point, 4 runs (168 atoms): 678 to 897 s each on 16 vCPUs (AMD EPYC)."]}